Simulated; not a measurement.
{"fragment": "CCHCHCCCHO", "formula": "C6H3O", "face": "Mo(111)", "about": "Part of a network of reactions for the thermal atomic layer deposition of Mo on itself. The slab was cut from the crystal at rev-vdW-DF2's lattice (a = 3.149 Å), and is 9.7 Å thick, with its lowest 50% of atoms held. In rev-vdW-DF2 its surface energy is 8% above that of the lowest face that was tried, (110). In rev-vdW-DF2's tests of this slab with Cl, CO and an adatom, a finer k-mesh than the energies' moved an energy of adsorption by up to 0.03 eV (1.5%), a wider cell (where the site was the same) by 0.010 eV (0.6%), and more held layers by 0.06 eV (3.7%), where the percentages are of those energies' mean size.", "method": "Plane-wave PAW DFT. rev-vdW-DF2 made the structures and vibrations, from starts that learned potentials proposed, and r²SCAN+rVV10, optB88-vdW and RPBE are single points on those structures. optB88-vdW is close kin to rev-vdW-DF2, so their agreement shows little, and RPBE has no dispersion, so it binds large fragments too weakly. A star marks what is adsorbed. Each fragment is alone in its cell on a clean face, where a film that grows is crowded and rough. Energies are electronic, with no zero-point energy unless they say so. The slab is Mo84, with its lowest 42 atoms held, in a cell of 1.20 nm² by 25 Å, with a dipole correction. Its k-mesh is 2×2 shifted for structures and 3×3 shifted for energies, which are extrapolated from a Gaussian smearing of 0.2 eV. Each energy had a search for lower electronic states. rev-vdW-DF2's also tested for a magnet, and the other methods have spin only where it found one. Free molecules and solids were relaxed in rev-vdW-DF2 too, in cells and meshes of their own, and each method has one cutoff for them and the slab. Atoms count as bonded within 1.22 times the sum of their covalent radii plus 0.1 Å, and hollows of different stacking aren't told apart. Wavenumbers are with the slab held still, so by the reduced mass the stretch of a bond to one of its atoms is too low, by up to about half where that atom is much the lighter.", "search": "The learned potential PET-MAD relaxed 112 starts, which were made by docking it at random sites. It then tried 96 changes to the lowest. Another learned potential relaxed 144 more starts. DFT relaxed 5 of the proposed structures.", "known_errors": ["Against 9 binding energies of H, O and small molecules on Ru, Rh and Ir, derived from measurements, the mean absolute error was 0.33 eV (29% of the mean size) in rev-vdW-DF2, 0.49 (43%) in r²SCAN+rVV10, 0.33 (29%) in optB88-vdW and 0.29 (25%) in RPBE. In rev-vdW-DF2, all of them were too strong. RPBE's error is mostly that of NH₃ and two alkanes, which it binds too weakly or not at all. In rev-vdW-DF2, 7 differences between them of over 0.2 eV (0.61 on average) were 25% off, and 100% had the right sign. So rev-vdW-DF2 missed our pass mark (0.2 eV and 25%, with differences under 50% off and 85% right in sign). Trends between faces are barely tested. No measured case had a halogen, a precursor or a large ligand, or was on Mo or a compound.", "A random 75 early fragments were searched again, about three times as hard and from another seed. In rev-vdW-DF2 that found a state over 0.1 eV lower (3% of a mean formation energy) in 6 of them, by at most 0.8 eV. The larger ones among them had had about 50 to 65 starts on PET-MAD, where later ones have 112."], "first_starts_that_became_something_else_on_PET-MAD": {"cyclo[C(CHO)CCHCHC]*": 6, "CCHCCCCHO* + H*": 1, "cyclo[CCCH(O)CCHCH]*": 1, "cyclo[C(CCHO)CCHCH]*": 1, "others": 3}, "formation_energy_eV": {"reaction": "6 CH4(g) + H2O(g) → CCHCHCCCHO* + 11.5 H2(g)", "rev-vdW-DF2": 4.89, "r²SCAN+rVV10": 5.6, "optB88-vdW": 5.05, "RPBE": 7.38, "range": "2.49 eV, 43% of their mean size (0.71 eV without RPBE)", "signs": "agree"}, "in_rev-vdW-DF2": {"bonded": "C to 4 Mo (×2); C to 1 Mo (×2); C to 2 Mo (×2); O to 2 Mo", "bonds_to_the_slab_Å": {"C1–Mo(s)": [2.2, 2.21, 2.23, 2.23], "C2–Mo(s)": [2.23], "C4–Mo(s)": [2.56, 2.58], "C6–Mo(s)": [2.05, 2.16], "C7–Mo(s)": [2.27, 2.36, 2.38, 2.5], "C8–Mo(s)": [2.27], "O10–Mo(s)": [2.13, 2.13]}, "own_bonds_Å": {"C1–C2": 1.44, "C2–C4": 1.45, "C4–C6": 1.44, "C6–C7": 1.46, "C7–C8": 1.45, "C8–O10": 1.42}, "bader_charge_e": -2.92, "bader_charges_e": {"C1": -0.88, "C2": -0.16, "C4": -0.15, "C6": -0.47, "C7": -0.54, "C8": 0.26, "O10": -1.09}, "work_function_eV": {"clean": 4.27, "with_it": 4.1}, "d_band_centre_of_the_bonded_atoms_when_clean_eV": -0.17, "largest_move_of_a_slab_atom_Å": 0.16, "wavenumbers_cm-1": "187 231 273 292 296 328 351 371 395 405 439 475 510 577 680 729 740 796 841 942 988 1102 1147 1228 1255 1279 1337 2966 2973 2993", "poses_and_their_eV_above_it_on_the_structures_mesh": [["C to 4 Mo (×2); C to 1 Mo (×2); C to 2 Mo (×2); O to 2 Mo", 0.0], ["C to 4 Mo (×2); C to 1 Mo (×2); C to 2 Mo (×2); O to 2 Mo", 0.02], ["C to 4 Mo (×2); C to 1 Mo (×2); C to 2 Mo (×2); O to 1 Mo", 0.14], ["C to 4 Mo; C to 1 Mo; C to 2 Mo (×3); O to 2 Mo", 0.19], ["C to 4 Mo (×3); C to 1 Mo (×3); O to 2 Mo", 0.28]], "structure_Å": "C1 0.00 0.00 0.55; C2 0.64 0.58 1.71; H3 0.84 -0.05 2.59; C4 1.11 1.96 1.76; H5 1.89 2.17 2.50; C6 0.40 3.07 1.18; C7 0.85 4.40 0.76; C8 1.52 5.43 1.54; H9 1.65 5.28 2.62; O10 1.22 6.79 1.26; Mo(s) -0.31 0.84 -1.45; Mo(s) 0.56 -1.73 -0.70; Mo(s) -1.89 -1.06 0.05; Mo(s) 2.15 0.33 0.09; Mo(s) 1.46 2.74 -0.67; Mo(s) -1.29 3.32 0.05; Mo(s) 0.52 5.17 -1.44; Mo(s) 3.11 4.74 0.08; Mo(s) 2.20 7.19 -0.59; Mo(s) -0.37 7.56 0.06"}, "run_times": ["a search for a fragment's poses with the learned potential PET-MAD (94 atoms): 1,519 s on 16 vCPUs (Intel Xeon).", "relaxations with a learned potential, and not DFT (94 atoms): 28 s on one shared H100.", "rev-vdW-DF2 relaxation of a slab, 6 runs (84 to 94 atoms): 71 to 223 s each on 16 vCPUs (AMD EPYC, Intel Xeon).", "rev-vdW-DF2 single point on a slab, with a search for lower electronic states, 3 runs (84 to 94 atoms): 55 to 929 s each on 16 vCPUs (AMD EPYC, Intel Xeon).", "r²SCAN+rVV10 single point on a slab, with a search for lower electronic states, 2 runs (84 to 94 atoms): 183 to 370 s each on 16 vCPUs (AMD EPYC, Intel Xeon).", "optB88-vdW single point on a slab, with a search for lower electronic states, 2 runs (84 to 94 atoms): 81 to 114 s each on 16 vCPUs (Intel Xeon).", "RPBE single point on a slab, with a search for lower electronic states, 2 runs (84 to 94 atoms): 168 to 312 s each on 16 vCPUs (Intel Xeon).", "rev-vdW-DF2 force constants of an adsorbate by finite differences in the DFT code, 2 runs (94 atoms): 774 to 1,974 s each on 16 vCPUs (AMD EPYC, Intel Xeon)."]}